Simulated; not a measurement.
{"formula": "Sr3Al3NbSi2O14", "space_group": "P321", "property": "surface energy and band edges", "of": {"face": "(1 0 -1 0)", "termination": "O, with Sr at 0.73 Å beneath it as cut"}, "method": {"name": "r²SCAN on a slab, with HSE06 for the band edges that are marked so", "program": "dft", "known_error": "In our tests on ten faces, ionisation energies were on average 0.4 eV off in HSE06 and 0.8 in r²SCAN, and up to 1.1 and 1.7 too low (MgO), and seven faces' affinities 0.3 and 0.4 eV off on average, and up to 0.9 and 1.2; the surface energy is untested."}, "notes": ["The band edges are the crystal's own, and leave out the face's states in the gap.", "The cut isn't flat, but goes round some atoms.", "The cut breaks 14.6 Sr–O (2.57 to 2.91 Å) and 4.9 Al–O (1.78 Å) bonds per nm², for the two new faces together.", "The slab is bare and stoichiometric. A learned potential (PET-OMat) chose its cut and starting positions, from which r²SCAN relaxed it, with its middle held. A reconstruction may have been missed.", "The remaining notes are on the crystal's structure and ground state.", "In a wide-gap oxide of Ti, V, Nb, Ta, Mo or W, the gap in r²SCAN is typically 0 to 15% below the measured edge of absorption, by our tests."], "caution": "Some of these results are doubtful; see the notes after them.", "values": {"surface_energy_J_per_m2": 1.08, "ionisation_energy_eV": 7.09, "electron_affinity_eV": 2.56, "ionisation_energy_hse06_eV": 7.88, "electron_affinity_hse06_eV": 2.23, "gap_at_face_eV": 3.5, "filled_surface_states_above_valence_top_eV": 1.02, "tensile_surface_stress_averaged_over_directions_N_per_m": -1.4, "outer_atoms_move_out_from_slab_middle_A": {"O": -0.13}}, "structure": {"cell": {"a": 8.229, "c": 5.009}, "sites": [["Sr", "3e", 0.426, 0, 0], ["Al", "3f", 0.7421, 0, 0.5], ["Nb", "1a", 0, 0, 0], ["Si", "2d", "1/3", "2/3", 0.4708], ["O", "2d", "1/3", "2/3", 0.7897], ["O", "6g", 0.1026, 0.2231, 0.7632], ["O", "6g", 0.1649, 0.6938, 0.3412]], "relaxed_in": "r²SCAN", "starting_structure": "a calculated one from the Materials Cloud three-dimensional crystals database, as copied in the data set Massive Atomic Diversity", "slab": {"atoms": 69, "thickness_A": 21.4, "surface_cell": {"a": 5.01, "b": 8.23, "gamma": 90.0}}}, "ground_state": {"method": "r²SCAN", "program": "dft", "energy_above_hull_meV_per_atom": 0, "magnetic_order": "none"}, "notes_on_the_results": {"notes": ["Relaxing forms new Al–O bonds of 1.84 Å in place of severed ones.", "The surface energy isn't converged with thickness: a thinner slab gives 1.23 J/m².", "The surface stress isn't converged with thickness: a thinner slab gives -2.2 N/m."]}, "run_times": {"this_property": ["The learned potential PET-OMat, first guess at the structure, which DFT may not use (23 atoms): 7 s on 4 vCPUs (AMD EPYC).", "The learned potential PET-OMat, screening and relaxations of candidate slabs, 3 runs (at most 128 atoms): from 2.6 min (1 face) to 15 min (13 faces) on 16 vCPUs (AMD EPYC), summing to 21 min.", "r²SCAN relaxation in a fixed cell, 7 runs (cell with vacuum): from 40 s (46 atoms, 8 k-points, 6 steps) to 3.9 min (115 atoms, 24 k-points, 6 steps) on 16 vCPUs (AMD EPYC), summing to 11 min.", "r²SCAN single point, 13 runs: from 21 s (46 atoms, 12 k-points, cell with vacuum) to 4.5 min (115 atoms, 44 k-points, cell with vacuum) on 16 vCPUs (AMD EPYC), summing to 18 min.", "r²SCAN single point, 5 runs: from 11 s (23 atoms, 45 k-points) to 31 s (46 atoms, 6 k-points, cell with vacuum) on 4 vCPUs (AMD EPYC), summing to 1.8 min.", "r²SCAN single point with band energies, 3 runs (cell with vacuum): from 81 s (69 atoms, 12 k-points, bands at 22 k-points) to 5.1 min (115 atoms, 44 k-points, bands at 22 k-points) on 16 vCPUs (AMD EPYC), summing to 9.4 min.", "r²SCAN single point with band energies (23 atoms, 36 k-points, bands at 1 k-point): 13 s on 4 vCPUs (AMD EPYC).", "HSE06 single point with band energies (23 atoms, 36 k-points, bands at 5 k-points): 43 s on 16 vCPUs (AMD EPYC).", "HSE06 single point, 2 runs (cell with vacuum): 7.0 min (46 atoms, 6 k-points) and 2.1 h (69 atoms, 8 k-points) on 16 vCPUs (AMD EPYC).", "Together these used 51 vCPU-hours.", "These runs were for 3 cuts of its faces together."]}}